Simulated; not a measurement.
{"formula": "Na2MgSiO4", "space_group": "Pc", "property": "electronic permittivity and Born charges", "method": {"name": "HSE06 perturbation theory, with the ions held, on the structure from r²SCAN", "program": "dft", "known_error": "In our tests of HSE06 on 19 crystals without moments, the electronic permittivity was typically 2% from the measured one, and at worst 35% too low."}, "notes": ["The indices and the reflectance, at normal incidence, hold well below the gap and above the vibrations, and the polarisability is by Clausius and Mossotti's relation. A single permittivity is a mean over directions, and the single index and the reflectance follow from the mean electronic permittivity. The principal indices are listed lowest first, and the birefringence is their spread.", "Tensors have x along a and y in the plane of a and b, and a Born tensor is that of the atom at its site's listed position, with a row for each direction of the field. An element's sites are numbered in the structure's order.", "The structure's stability wasn't tested in HSE06.", "The remaining notes are on the crystal's structure and ground state.", "The gap in r²SCAN is typically 20 to 30% too narrow, by our tests."], "values": {"electronic_permittivity": 2.35, "refractive_index": 1.53, "principal_refractive_indices": [1.528, 1.536, 1.536], "birefringence": 0.009, "reflectance_below_the_gap": 0.044, "electronic_polarisability_Å3_per_formula_unit": 7.46, "electronic_permittivity_tensor": [[2.36, 0, 0], [0, 2.36, 0], [0, 0, 2.33]], "born_charges_e": [{"site": "Na1", "mean": 1.07, "tensor": [[1.09, -0.02, 0], [-0.01, 1.02, 0], [0.01, 0, 1.1]]}, {"site": "Na2", "mean": 1.03, "tensor": [[1.05, 0, -0.02], [0.01, 1.04, 0], [0, 0.03, 1.0]]}, {"site": "Mg", "mean": 1.87, "tensor": [[1.89, -0.04, 0.1], [0.01, 1.93, 0.04], [-0.07, -0.11, 1.8]]}, {"site": "Si", "mean": 2.77, "tensor": [[2.77, 0.02, -0.08], [-0.04, 2.76, 0.06], [0.07, -0.08, 2.79]]}, {"site": "O1", "mean": -1.68, "tensor": [[-2.24, 0.1, -0.24], [0.09, -1.32, 0.03], [-0.25, 0.08, -1.47]]}, {"site": "O2", "mean": -1.69, "tensor": [[-1.77, -0.14, 0.41], [-0.13, -1.41, 0.19], [0.4, 0.25, -1.89]]}, {"site": "O3", "mean": -1.69, "tensor": [[-1.39, -0.15, 0], [-0.15, -2.2, -0.25], [0.01, -0.26, -1.47]]}, {"site": "O4", "mean": -1.7, "tensor": [[-1.4, -0.08, -0.17], [-0.07, -1.82, -0.43], [-0.16, -0.44, -1.87]]}]}, "measured": ["Measured on Na2MgSiO4 (isometric): refractive index 1.523 (at 589 nm)."], "structure": {"cell": {"a": 5.246, "b": 5.491, "c": 8.725, "beta": 126.8}, "sites": [["Na", "2a", 0, 0.1702, 0], ["Na", "2a", 0.2516, 0.3161, 0.7553], ["Mg", "2a", 0.735, 0.3147, 0.2494], ["Si", "2a", 0.483, 0.1864, 0.502], ["O", "2a", 0.1458, 0.2122, 0.4729], ["O", "2a", 0.4328, 0.2893, 0.3095], ["O", "2a", 0.5873, 0.1016, 0.0321], ["O", "2a", 0.7544, 0.3436, 0.6928]], "relaxed_in": "r²SCAN", "starting_structure": "a measured one from the Crystallography Open Database"}, "ground_state": {"method": "r²SCAN", "program": "dft", "energy_above_hull_meV_per_atom": 0, "magnetic_order": "none"}, "run_times": {"this_property": ["HSE06 single point (16 atoms, 12 k-points): 10 s on 16 vCPUs (AMD EPYC).", "HSE06 DFPT permittivity and Born charges with their ground state (16 atoms, 12 k-points, further k-points of its own for the field's response): 42 s on 16 vCPUs (AMD EPYC).", "Together these used 14 vCPU-minutes."]}}